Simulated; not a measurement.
{"formula": "YMn2Pd8", "space_group": "C2/m", "property": "magnetic ground state among collinear orders", "method": {"name": "r²SCAN", "program": "dft", "known_error": "On metals of V to Ni other than oxides and halides in our tests, it told rightly whether a magnet has a net moment or is an antiferromagnet in 82 of 96, made strong magnets' net moments 14% too large on average, and gave moments to 13 of 22 that have no magnetic order. Its competing phases and elements may have used any of our builds. Put on one zero, their energies agreed within 0.13 meV per atom in nine of ten, but about one magnetic run in fifty ended in another state."}, "notes": ["The moments are spins alone, and a site's is that within a sphere whose radius is about 0.4 of its atom's shortest bond.", "A label such as Pd3 counts that element's sites, in the structure's order.", "Plain r²SCAN's moments in the antiferromagnetic metals that we tested were about right where the measured ones are large, but 1 to 2 μB too high where those are about 2 μB or less. Plain r²SCAN also gives moments, small or large, to many metals that have no magnetic order."], "caution": "Some of these results are doubtful; see the notes after them.", "structure": {"cell": {"a": 14.207, "b": 4.044, "c": 6.302, "beta": 106.23}, "sites": [["Y", "2a", 0, 0, 0], ["Mn", "4i", 0.2744, 0, 0.3509], ["Pd", "4i", 0.0987, 0, 0.4695], ["Pd", "4i", 0.1842, 0, 0.9187], ["Pd", "4i", 0.3553, 0, 0.7982], ["Pd", "4i", 0.4543, 0, 0.2797]], "relaxed_in": "r²SCAN", "starting_structure": "a calculated one from the Alexandria database"}, "values": {"magnetic_order": "antiferromagnetic", "kind_of_order_is_decided_in_this_method": true, "net_moment_μB_per_formula_unit": 0.0, "site_moments_μB": {"Mn": [4.16, -4.16], "Pd3": [0.04, -0.04]}, "list_of_orders": [{"order": "the ground state's order (spins opposed in all of the Mn–Mn pairs at 3.02 Å, all at 4.71 Å, all at 6.13 Å and none at 6.33 Å)", "energy_meV_per_magnetic_atom": -53}, {"order": "spins opposed in all of the Mn–Mn pairs at 3.02 Å, all at 4.71 Å, none at 6.13 Å and none at 6.33 Å", "energy_meV_per_magnetic_atom": -45}, {"order": "spins opposed in all of the Mn–Mn pairs at 3.02 Å, none at 4.71 Å, all at 6.13 Å and all at 6.33 Å", "energy_meV_per_magnetic_atom": -43}, {"order": "spins opposed in all of the Mn–Mn pairs at 3.02 Å, none at 4.71 Å, none at 6.13 Å and all at 6.33 Å", "energy_meV_per_magnetic_atom": -40}, {"order": "parallel spins", "energy_meV_per_magnetic_atom": 0}]}, "ground_state": {"method": "r²SCAN", "program": "dft", "energy_above_hull_meV_per_atom": 48}, "notes_on_the_results": {"notes": ["By their coarse meshes of k-points, the list's energies can be several meV off.", "Spins are opposed in all of the Mn–Mn pairs at 2.97 Å and in none at 4.04 Å. The spins form alternating (001) layers, 1.8 to 4.2 Å apart.", "This is the lowest state found from 12 collinear starts. The list's distances and energies, per Mn, are from rougher runs with fewer k-points, on the structure relaxed from parallel spins. With the two compared states relaxed and with the full k-points, this state lies 60 meV per Mn below parallel spins. The list leaves out further states, from −22 up."]}}